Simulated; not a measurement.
{"formula": "MgNbIrZn", "space_group": "F-43m", "property": "spin–orbit splittings at the band edges", "method": {"name": "r²SCAN with spin–orbit coupling", "program": "dft", "known_error": "In our tests on 11 semiconductors with no atom heavier than tellurium, r²SCAN's split-off energies were typically 5% under the measured ones (in Carrier and Wei, arXiv:cond-mat/0403409), while its gaps are usually too narrow, and its spin splittings have had only one test against measurement (Sakano et al., arXiv:1205.3005)."}, "notes": ["The bands, and so the gap, were made self-consistent with spin–orbit coupling, with no atom moved.", "Coordinates of k are in the reciprocal axes of the conventional cell.", "The remaining notes are on the crystal's structure and ground state.", "In an intermetallic compound, boride, carbide or silicide of a transition metal, the gap in r²SCAN can be too wide as well as too narrow."], "values": {"r²SCAN_gap_without_the_coupling_eV": 0.95, "r²SCAN_gap_with_the_coupling_eV": 0.9, "valence_top_at": "near k = (0.49, 0.49, 0.49)", "conduction_bottom_at": "X", "valence_spin_splitting_meV": 11, "valence_spin_splitting_coefficient_α_eV_Å": 0.24, "conduction_spin_splitting_meV": 0, "conduction_spin_splitting_coefficient_α_eV_Å": 0.06}, "structure": {"cell": {"a": 6.256}, "sites": [["Mg", "4a", 0, 0, 0], ["Nb", "4c", 0.25, 0.25, 0.25], ["Ir", "4b", 0.5, 0.5, 0.5], ["Zn", "4d", 0.75, 0.75, 0.75]], "relaxed_in": "r²SCAN", "starting_structure": "a calculated one from the Open Quantum Materials Database"}, "ground_state": {"method": "r²SCAN", "program": "dft", "energy_above_hull_meV_per_atom": 67, "magnetic_order": "none"}, "notes_on_the_results": {"notes": ["Without the coupling, neither edge is a threefold level that lies clear of the other bands, so no split-off energy is given.", "Spins at the valence edge: the band's two branches lie 11 meV apart. The edge lies 0.024 Å⁻¹ from L, where time reversal makes them meet, and 2.4 meV higher than the band there. Near L they part by 2αk, with a linear coefficient α of 0.24 eV Å along [1 1 1] and next to nothing across it. The two branches carry next to no spin.", "Spins at the conduction edge: the band's two branches lie within 1 meV of each other. Near X they part by 2αk, with a linear coefficient α of 0.06 eV Å across [1 0 0] and next to nothing along it. The spins turn the opposite way to k as k goes round the point, in Dresselhaus's pattern. Their component along any one axis makes up at most 50% of their squared length, with each direction of k weighted by its splitting squared. The points that are equivalent to it, or nearly, have other axes, and over them all the share is 33%. Rashba's pattern makes up 0% of the spins' squared length, with the same weights."]}, "run_times": {"this_property": ["r²SCAN+SOC single point with band energies (4 atoms, 5×5×5 k-mesh, with a search for the band edges over many further k-points): 14 s on 4 vCPUs (Intel Xeon)."]}}